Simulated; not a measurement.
{"molecule": "VCl3(SMe)", "what": "How trichloro(methanethiolato)vanadium ionises, takes up an electron and breaks into ions, in the gas", "formula": "CH3Cl3SV", "ligands": {"SMe": "methanethiolato"}, "about": "Each species is calculated as one molecule in vacuum, in its lowest form found. Molecules are chosen to fill series, and some have never been made.", "series": ["The ions of MCl3(SMe), in the gas", "The ions of VCl3X, in the gas", "The ions of VCl₄₋ₙ(SMe)ₙ, in the gas", "Ions by the loss of Cl from MCl3(SMe), in the gas", "Ions by the loss of Cl from VCl3X, in the gas", "Ions by the loss of SMe from MCl3(SMe), in the gas", "Ions by the loss of X from VCl3X, in the gas"], "method": {"program": "PySCF 2.15.1, with density fitting. Our own code converges most of its orbitals, by direct minimisation, moves the atoms, and does some of its sums in a faster order.", "structures": "Relaxed in ωB97X-D3(BJ) and def2-TZVP (def2-SVP on C and H past 12 atoms), with core potentials beyond Kr, and with diffuse s and p functions for an anion. Differences of its forces gave the harmonic vibrations. Hirshfeld's charges and spins rest on spherical, spin-restricted Hartree–Fock atoms in their ground configurations, with fractional fillings.", "search": "A neutral's shapes, conformers and spins were searched with the learned potential OrbMol-v2, and then with DFT. Each ion was relaxed in its likely spins, first in def2-SVP, from the neutral's structure, from forms that the potential proposed and, with up to 8 atoms, from stretched and bent ones. SMe⁺ also started with a hydrogen moved on to the radical's N, O or S. An ion is given in the lowest form that any start reached, even if its bonds changed. Other isomers weren't searched for, and may lie lower. For VCl2(SMe)⁺, a low form with other bonds that the search had passed over was then tried in ωB97M-V. Whatever its spin, such a further form is given only if, with the shared terms, it's over 0.05 eV below the first in ωB97M-V, and below it in another functional too.", "energies": "Differences of single points on those structures, with all electrons and scalar relativity (X2C), in x2c-TZVPPall with diffuse s, p and d functions (on H, x2c-TZVPall with a diffuse s). Each electronic state is the lowest found in ωB97X-D3(BJ), and the other methods start from it. Open shells are unrestricted, and so is a singlet where that was found to lower it. The main method is ωB97M-V, whose VV10 term is added after convergence, and B2GP-PLYP is a double hybrid. Each species has the spin that is lowest in ωB97M-V, unless all three other functionals put another lower. PBE0, and r²SCAN more so, tend to spread a hole or an extra electron too widely, which makes such ions too stable. An anion counts only if it holds its electron, in ωB97M-V and at its own structure, since the energy of one that doesn't depends on the basis.", "CCSD(T)": "On BHandHLYP's determinant of the same state, in x2c-QZVPPall with diffuse s to f functions (on H, x2c-TZVPPall with diffuse s and p). The empty orbitals are cut to the natural ones with fillings over about 10⁻⁴, and MP2 adds the rest. The valence is correlated, with the outer core of groups 1 to 12 and the filled d shell of groups 13 and 14. It isn't extrapolated to a complete basis.", "shared_terms": "Every method's value includes the same spin–orbit shift, from two-component X2C with Boettger's screening, in a split-valence basis, with 30% exact and 70% non-collinear Slater exchange, whose spin part is scaled where a transition metal's spin would otherwise change. In tests that scaling itself lowered a state by up to 0.14 eV (2% of an ionisation energy), and which states had it isn't recorded. The shift can also miss much of a degenerate level's lowering, which matters most in small radicals of heavy metals. Adiabatic values and thresholds are for 0 K, with the same unscaled zero-point energies. Vertical ones have none. An affinity is positive where the anion lies below the neutral.", "neutrals_whose_search_was_refined_in_PBE0-D3(BJ)_in_dft": ["VCl3(SMe)", "VCl3", "SMe"]}, "checks_against_measurements": ["On 24 measured vertical ionisation energies of transition metals' compounds (d⁰ and d¹⁰ halides and oxides, metallocenes and two carbonyls), ωB97M-V is off by a mean of 0.22 eV (2.3%), which passes the limit of 5% that was set beforehand, as do its trends. It had no case like this one, so this counts as unchecked.", "On 23 measured adiabatic ionisation energies of transition metals' compounds (small oxides, carbonyls, Cp compounds and three monofluorides), ωB97M-V is off by a mean of 0.22 eV (2.9%), which passes the limit of 5% that was set beforehand, as do its trends. It had no case like this one, so this counts as unchecked.", "On 36 measured adiabatic electron affinities of transition metals' compounds (mostly oxides and carbonyls, with only two halides), ωB97M-V is off by a mean of 0.20 eV (9.8%), which passes the limit of 12% that was set beforehand, as do its trends. It had no case like this one, so this counts as unchecked.", "On 14 measured vertical detachment energies (two thirds of them of metal halides' closed-shell anions), ωB97M-V is off by a mean of 0.13 eV (2.7%), but that is too few to judge. It gave no value for 1 more. Its mean signed error is -2.0%, and its largest is 0.22 eV. Its differences between related molecules are 17% off, and 5 of the 5 that are clearly not zero have the right sign. The other methods' mean errors are PBE0-D3(BJ) 11.1% on 14, r²SCAN-D4 15.0% on 14, B2GP-PLYP-D3(BJ) 5.4% on 14, CCSD(T) 1.2% on 14.", "On 16 measured thresholds of dissociative ionisation (of halomethanes, three hydrides and three carbonyls), ωB97M-V is off by a mean of 0.25 eV (2.1%), which passes the limit of 3% that was set beforehand, as do its trends. It had no case like this one, so this counts as unchecked.", "Vertical affinities and the other thresholds have no check of their own."], "check_of_the_search": "120 of these molecules, of up to 25 atoms, were drawn at random and calculated again from other starts, with twice the search. Of 63 main-group ones, 59 kept their ionisation energies and adiabatic affinity within 0.05 eV (about 0.5% of an ionisation energy), and in 1 a value changed by over 0.2 eV or only one search found the ion. Of 57 with a transition metal, 54 kept their ionisation energies and adiabatic affinity within 0.05 eV (about 0.5% of an ionisation energy), and in none a value changed by over 0.2 eV or only one search found the ion.", "check_in_a_second_code": "Psi4 1.11 repeated ωB97M-V's single points for 56 small molecules drawn at random, from its own first guess and with no search for the electronic state. Of 99 adiabatic ionisation energies and affinities, 88 agree within 0.02 eV (about 0.2% of an ionisation energy, or 1% of an affinity), and 9 differ by over 0.1 eV. In 8 of those Psi4's total energies are the higher, as they would be if it stopped in a higher state. The median difference is 0.3 meV. ", "doubts": ["Some of these results are doubtful; see the notes after them."], "ionisation": {"vertical_ionisation_energy": {"eV": {"ωB97M-V": 9.13, "PBE0-D3(BJ)": 8.88, "r²SCAN-D4": 8.37, "B2GP-PLYP-D3(BJ)": 7.87, "CCSD(T)": 8.47}, "agreement": "They agree on its sign, and span 1.26 eV (14% of ωB97M-V's).", "of_which_eV": {"spin–orbit": 0.0}}, "adiabatic_ionisation_energy": {"eV": {"ωB97M-V": 8.94, "PBE0-D3(BJ)": 8.73, "r²SCAN-D4": 8.3, "B2GP-PLYP-D3(BJ)": 7.88, "CCSD(T)": 8.41}, "agreement": "They agree on its sign, and span 1.06 eV (12% of ωB97M-V's).", "of_which_eV": {"zero-point": 0.02, "spin–orbit": 0.0}}, "the_ion's_relaxation_from_the_neutral's_structure_in_ωB97M-V_eV": -0.2, "the_orbital_that_is_emptied_in_ωB97M-V": {"percent_on": {"V 3d": 74, "Cl 3p": 20}, "rms_radius_Å": 1.4, "without_that_electron_it_is_a": "singlet"}}, "attachment": {"vertical_electron_affinity": {"eV": {"ωB97M-V": 3.16, "PBE0-D3(BJ)": 2.91, "r²SCAN-D4": 2.52, "B2GP-PLYP-D3(BJ)": 2.53, "CCSD(T)": 2.75}, "agreement": "They agree on its sign, and span 0.64 eV (20% of ωB97M-V's).", "of_which_eV": {"spin–orbit": 0.0}}, "adiabatic_electron_affinity": {"eV": {"ωB97M-V": 3.7, "PBE0-D3(BJ)": 3.39, "r²SCAN-D4": 3.0, "B2GP-PLYP-D3(BJ)": 3.02, "CCSD(T)": 3.2}, "agreement": "They agree on its sign, and span 0.70 eV (19% of ωB97M-V's).", "of_which_eV": {"zero-point": 0.03, "spin–orbit": 0.0}}, "anion's_vertical_detachment_energy": {"eV": {"ωB97M-V": 4.08, "PBE0-D3(BJ)": 3.75, "r²SCAN-D4": 3.28, "B2GP-PLYP-D3(BJ)": 4.41, "CCSD(T)": 4.0}, "agreement": "They agree on its sign, and span 1.13 eV (28% of ωB97M-V's).", "of_which_eV": {"spin–orbit": 0.0}}, "the_ion's_relaxation_from_the_neutral's_structure_in_ωB97M-V_eV": -0.5, "the_extra_electron's_orbital_in_the_relaxed_anion_in_ωB97M-V": {"percent_on": {"V 3d": 62, "S 3p": 20, "Cl 3p": 15}, "rms_radius_Å": 1.6, "without_that_electron_it_is_a": "doublet"}}, "breaking": {"a_threshold_is": "The least energy that an electron has to bring, for two parts at rest in their lowest forms. An ion can appear later than that, since no barrier or rate of breaking is calculated, and attachment happens only at the molecule's resonances, which aren't calculated either. A negative threshold means that the step gives out energy. To break a bond into neutrals or an ion pair, an electron usually has to excite the molecule first, which can take several eV more than the energy given. Only the breaks that are listed were calculated, and another, such as one within a ligand or the loss of H2 or HX, may need less.", "breaks": [{"parts": [{"species": "VCl2(SMe)", "name": "dichloro(methanethiolato)vanadium", "spins": {"VCl2(SMe)": "triplet", "VCl2(SMe)⁺": "doublet", "VCl2(SMe)⁻": "quartet"}, "in_ωB97M-V_eV": {"adiabatic ionisation energy, to VCl2(SMe)⁺ (rearranged)": 8.69, "adiabatic electron affinity": 2.65}, "notes": ["VCl2(SMe)⁺ has 1 new V–C contact at a bonding distance (2.40 Å) and 1 new V–H contact at a bonding distance (2.01 Å).", "In ωB97M-V a doublet form of VCl2(SMe)⁺ with the neutral's bonds lies 0.01 eV higher at 0 K, and gives an ionisation energy of 8.70 eV."]}, {"species": "Cl", "name": "chlorine atom", "spins": {"Cl": "doublet", "Cl⁺": "triplet", "Cl⁻": "singlet"}, "in_ωB97M-V_eV": {"adiabatic ionisation energy": 12.99, "adiabatic electron affinity": 3.59}}], "thresholds": [{"bond dissociation energy at 0 K": "VCl3(SMe) → VCl2(SMe) + Cl", "eV": {"ωB97M-V": 3.13, "PBE0-D3(BJ)": 3.3, "r²SCAN-D4": 3.71, "B2GP-PLYP-D3(BJ)": 3.78, "CCSD(T)": 3.58}, "agreement": "They agree on its sign, and span 0.65 eV (21% of ωB97M-V's).", "of_which_eV": {"zero-point": -0.06, "spin–orbit": -0.04}}, {"dissociative ionisation": "e⁻ + VCl3(SMe) → VCl2(SMe)⁺ (rearranged) + Cl + 2 e⁻", "eV": {"ωB97M-V": 11.82, "PBE0-D3(BJ)": 11.82, "r²SCAN-D4": 11.87, "B2GP-PLYP-D3(BJ)": 11.84, "CCSD(T)": 11.85}, "agreement": "They agree on its sign, and span 0.05 eV (0% of ωB97M-V's).", "of_which_eV": {"zero-point": -0.05, "spin–orbit": -0.04}, "dissociation_energy_of_VCl3(SMe)⁺_into_these_in_ωB97M-V_eV": 2.88}, {"dissociative ionisation": "e⁻ + VCl3(SMe) → VCl2(SMe) + Cl⁺ + 2 e⁻", "eV": {"ωB97M-V": 16.12, "PBE0-D3(BJ)": 16.28, "r²SCAN-D4": 16.74, "B2GP-PLYP-D3(BJ)": 16.67, "CCSD(T)": 16.48}, "agreement": "They agree on its sign, and span 0.62 eV (4% of ωB97M-V's).", "of_which_eV": {"zero-point": -0.06, "spin–orbit": -0.01}, "dissociation_energy_of_VCl3(SMe)⁺_into_these_in_ωB97M-V_eV": 7.18}, {"dissociative attachment": "e⁻ + VCl3(SMe) → VCl2(SMe)⁻ + Cl", "eV": {"ωB97M-V": 0.48, "PBE0-D3(BJ)": 0.86, "r²SCAN-D4": 1.52, "B2GP-PLYP-D3(BJ)": 1.29, "CCSD(T)": 1.16}, "agreement": "They agree on its sign, and span 1.04 eV (217% of ωB97M-V's).", "of_which_eV": {"zero-point": -0.08, "spin–orbit": -0.04}, "dissociation_energy_of_VCl3(SMe)⁻_into_these_in_ωB97M-V_eV": 4.18}, {"dissociative attachment": "e⁻ + VCl3(SMe) → VCl2(SMe) + Cl⁻", "eV": {"ωB97M-V": -0.45, "PBE0-D3(BJ)": -0.22, "r²SCAN-D4": 0.14, "B2GP-PLYP-D3(BJ)": 0.27, "CCSD(T)": 0.06}, "agreement": "They disagree on its sign, and span 0.72 eV (160% of ωB97M-V's).", "of_which_eV": {"zero-point": -0.06, "spin–orbit": 0.0}, "dissociation_energy_of_VCl3(SMe)⁻_into_these_in_ωB97M-V_eV": 3.25}, {"ion pair": "e⁻ + VCl3(SMe) → VCl2(SMe)⁺ (rearranged) + Cl⁻ + e⁻", "eV": {"ωB97M-V": 8.24, "PBE0-D3(BJ)": 8.3, "r²SCAN-D4": 8.3, "B2GP-PLYP-D3(BJ)": 8.33, "CCSD(T)": 8.33}, "agreement": "They agree on its sign, and span 0.09 eV (1% of ωB97M-V's).", "of_which_eV": {"zero-point": -0.05, "spin–orbit": 0.0}}]}, {"parts": [{"species": "VCl3", "name": "vanadium trichloride", "spins": {"VCl3": "triplet"}, "notes": ["Its ions weren't calculated here."]}, {"species": "SMe", "name": "methanethiyl radical", "spins": {"SMe": "doublet", "SMe⁺": "singlet", "SMe⁻": "singlet"}, "in_ωB97M-V_eV": {"adiabatic ionisation energy, to SMe⁺ (rearranged)": 7.86, "adiabatic electron affinity": 1.8}, "notes": ["SMe⁺ has 1 stretched or broken C–H bond (2.25 Å) and 1 new S–H contact at a bonding distance (1.35 Å).", "In the search's def2-SVP, the lowest form with the neutral's bonds is a triplet 1.2 eV higher, which may not be a minimum."]}], "thresholds": [{"bond dissociation energy at 0 K": "VCl3(SMe) → VCl3 + SMe", "eV": {"ωB97M-V": 2.01, "PBE0-D3(BJ)": 2.23, "r²SCAN-D4": 2.62, "B2GP-PLYP-D3(BJ)": 2.71, "CCSD(T)": 2.55}, "agreement": "They agree on its sign, and span 0.70 eV (35% of ωB97M-V's).", "of_which_eV": {"zero-point": -0.11, "spin–orbit": -0.01}}, {"dissociative ionisation": "e⁻ + VCl3(SMe) → VCl3 + SMe⁺ (rearranged) + 2 e⁻", "eV": {"ωB97M-V": 9.87, "PBE0-D3(BJ)": 10.24, "r²SCAN-D4": 10.61, "B2GP-PLYP-D3(BJ)": 10.62, "CCSD(T)": 10.42}, "agreement": "They agree on its sign, and span 0.75 eV (8% of ωB97M-V's).", "of_which_eV": {"zero-point": -0.12, "spin–orbit": 0.0}, "dissociation_energy_of_VCl3(SMe)⁺_into_these_in_ωB97M-V_eV": 0.93}, {"dissociative attachment": "e⁻ + VCl3(SMe) → VCl3 + SMe⁻", "eV": {"ωB97M-V": 0.21, "PBE0-D3(BJ)": 0.54, "r²SCAN-D4": 0.92, "B2GP-PLYP-D3(BJ)": 0.98, "CCSD(T)": 0.74}, "agreement": "They agree on its sign, and span 0.77 eV (367% of ωB97M-V's).", "of_which_eV": {"zero-point": -0.1, "spin–orbit": 0.0}, "dissociation_energy_of_VCl3(SMe)⁻_into_these_in_ωB97M-V_eV": 3.91}]}], "notes": ["Some or all of the channels that give an ion of VCl3 are missing here, and they may need much less than those given."]}, "structures": [{"species": "VCl3(SMe)", "spin": "doublet", "⟨S²⟩_in_ωB97M-V": 0.78, "in_ωB97X-D3(BJ)": {"parts": [{"part": "V", "count": 1, "Hirshfeld_charge_e": 0.3, "Hirshfeld_spin": 1.0}, {"part": "Cl", "count": 2, "distances_Å": {"V–Cl": 2.139}, "Hirshfeld_charge_e": -0.12, "Hirshfeld_spin": 0.01}, {"part": "Cl", "count": 1, "distances_Å": {"V–Cl": 2.134}, "Hirshfeld_charge_e": -0.12, "Hirshfeld_spin": 0.04}, {"part": "SMe", "count": 1, "distances_Å": {"V–S": 2.142}, "Hirshfeld_charge_e": 0.06, "Hirshfeld_spin": -0.07}], "angles_degrees": {"Cl–V–Cl": [112, 113, 115], "Cl–V–S": [104, 106]}, "zero_point_energy_eV": 1.196, "atoms_Å": "V 0.000 0.000 0.000; Cl -0.329 1.221 1.725; Cl -1.589 -1.383 -0.340; Cl 0.545 1.069 -1.771; C 2.970 -0.014 0.763; S 1.673 -1.249 0.477; H 2.696 0.624 1.603; H 3.114 0.590 -0.133; H 3.890 -0.551 0.994"}}, {"species": "VCl3(SMe)⁺", "spin": "singlet", "spins_relaxed": ["singlet", "triplet"], "electronic_energies_of_other_low_spins_over_this_one_eV": {"triplet": {"ωB97M-V": 0.47, "PBE0-D3(BJ)": 0.6, "r²SCAN-D4": 1.01, "B2GP-PLYP-D3(BJ)": 1.58}}, "starts_relaxed": {"by the learned potential": 40, "by DFT": 4}, "in_ωB97X-D3(BJ)": {"parts": [{"part": "V", "count": 1, "Hirshfeld_charge_e": 0.4}, {"part": "Cl", "count": 2, "distances_Å": {"V–Cl": 2.069}, "Hirshfeld_charge_e": 0.07}, {"part": "Cl", "count": 1, "distances_Å": {"V–Cl": 2.047}, "Hirshfeld_charge_e": 0.11}, {"part": "SMe", "count": 1, "distances_Å": {"V–S": 2.097}, "Hirshfeld_charge_e": 0.36}], "angles_degrees": {"Cl–V–Cl": [109, 114], "Cl–V–S": [105, 107]}, "zero_point_energy_eV": 1.214, "atoms_Å": "V 0.000 0.000 0.000; Cl -0.461 1.321 1.524; Cl -1.590 -1.124 -0.632; Cl 0.961 1.016 -1.525; C 2.729 -0.332 1.331; S 1.361 -1.394 0.777; H 2.379 0.329 2.123; H 3.124 0.232 0.487; H 3.486 -1.017 1.715"}}, {"species": "VCl3(SMe)⁻", "spin": "triplet", "⟨S²⟩_in_ωB97M-V": 2.02, "spins_relaxed": ["singlet", "triplet"], "starts_relaxed": {"by the learned potential": 24, "by DFT": 3}, "in_ωB97X-D3(BJ)": {"parts": [{"part": "V", "count": 1, "Hirshfeld_charge_e": 0.21, "Hirshfeld_spin": 1.83}, {"part": "Cl", "count": 3, "distances_Å": {"V–Cl": 2.248}, "Hirshfeld_charge_e": -0.31, "Hirshfeld_spin": 0.04}, {"part": "SMe", "count": 1, "distances_Å": {"V–S": 2.271}, "Hirshfeld_charge_e": -0.27, "Hirshfeld_spin": 0.03}], "angles_degrees": {"Cl–V–Cl": [110, 112], "Cl–V–S": [104, 109]}, "zero_point_energy_eV": 1.164, "atoms_Å": "V 0.000 0.000 0.000; Cl -0.117 0.915 2.050; Cl -1.695 -1.425 -0.385; Cl 0.102 1.625 -1.549; C 3.086 0.011 0.199; S 1.862 -1.293 -0.141; H 2.904 0.462 1.175; H 3.043 0.787 -0.567; H 4.082 -0.435 0.196"}}], "notes_on_the_results": {"doubts": ["ωB97M-V is 0.68 eV from CCSD(T) for e⁻ + VCl3(SMe) → VCl2(SMe)⁻ + Cl (and over 0.35 eV for the vertical electron affinity, the adiabatic electron affinity, the adiabatic ionisation energy, the vertical ionisation energy and 6 more thresholds), so the main value is unsure.", "CCSD(T) is unsure, since its triples move it by 1.32 eV for e⁻ + VCl3(SMe) → VCl2(SMe)⁻ + Cl (and over 0.6 eV for the vertical electron affinity, the adiabatic ionisation energy, the adiabatic electron affinity, the vertical ionisation energy and 6 more thresholds).", "In the reference determinant of CCSD(T), VCl3(SMe) at the anion's structure is a mixture of spins (⟨S²⟩ is 1.55, against 0.75 for a pure doublet), which makes CCSD(T) and B2GP-PLYP-D3(BJ) less sure.", "In B2GP-PLYP-D3(BJ), VCl3(SMe) at the anion's structure slid away from the electronic state that it started in."]}, "run_times": ["ωB97X-D3(BJ) relaxations of a neutral species, with its vibrations, and its single points in four functionals and with spin–orbit coupling, and its ions at that structure, its Hartree–Fock orbitals and its dipole in small fields, in PySCF (9 atoms): 1,559 s on 8 vCPUs (AMD EPYC).", "CCSD(T) in a quadruple-zeta basis, in PySCF, 6 runs (9 atoms): 705 to 4,188 s each on 32 vCPUs (AMD EPYC, Intel Xeon).", "search over the ions' shapes, conformers and spins, with the learned potential OrbMol-v2, 3 runs (5 to 9 atoms): 27 to 42 s each on 4 vCPUs (AMD EPYC).", "ωB97X-D3(BJ) relaxations of a cation, with its vibrations, and its single points in four functionals and with spin–orbit coupling, in PySCF (9 atoms): 799 s on 8 vCPUs (AMD EPYC).", "ωB97X-D3(BJ) relaxations of an anion, with its vibrations, and its single points in four functionals and with spin–orbit coupling, in PySCF (9 atoms): 1,140 s on 8 vCPUs (AMD EPYC).", "search over shapes, conformers and spins, with the learned potential OrbMol-v2 (8 atoms): 21 s on 4 vCPUs (AMD EPYC).", "ωB97X-D3(BJ) relaxations of a neutral species, with its vibrations, and its single points in four functionals and with spin–orbit coupling, and its ions at that structure, its Hartree–Fock orbitals and its dipole in small fields, in PySCF, 3 runs (1 to 8 atoms): 20 to 3,119 s each on 4 vCPUs (AMD EPYC).", "CCSD(T) in a quadruple-zeta basis, in PySCF, 7 runs (4 to 8 atoms): 514 to 3,304 s each on 16 vCPUs (AMD EPYC, Intel Xeon).", "ωB97X-D3(BJ) relaxations of a cation, with its vibrations, and its single points in four functionals and with spin–orbit coupling, in PySCF, 4 runs (1 to 8 atoms): 14 to 2,969 s each on 4 vCPUs (AMD EPYC, Intel Xeon).", "ωB97X-D3(BJ) relaxations of an anion, with its vibrations, and its single points in four functionals and with spin–orbit coupling, in PySCF, 3 runs (1 to 8 atoms): 13 to 2,347 s each on 4 vCPUs (AMD EPYC).", "CCSD(T) in a quadruple-zeta basis, in PySCF, 6 runs (1 to 5 atoms): 6 to 41 s each on 4 vCPUs (AMD EPYC).", "ωB97X-D3(BJ) relaxations of a neutral species, with its vibrations, and its single points in four functionals and with spin–orbit coupling, in PySCF (4 atoms): 409 s on 4 vCPUs (Intel Xeon)."]}